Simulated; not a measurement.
{"formula": "Zn2VO3(PO4)", "space_group": "Cm", "property": "band gap", "method": {"name": "HSE06, without phonons or spin–orbit coupling, but for the values that name the coupling", "program": "dft", "known_error": "In our tests on 25 oxides of early transition metals to which it gave 2 to 4 eV, HSE06 missed the measured gap, mostly an edge of absorption, by 0.4 eV on average, and was usually too wide."}, "notes": ["Coordinates of k are in the reciprocal axes of the conventional cell."], "values": {"band_gap_eV": 3.92, "gap_type": "indirect", "valence_top_at": "zone-boundary point k = (0, 0, 0.5)", "conduction_bottom_at": "Γ", "least_direct_gap_eV": 4.06, "least_direct_gap_at": "zone-boundary point k = (0, 0, 0.5)", "band_gap_with_spin_orbit_eV": 3.92}, "structure": {"cell": {"a": 6.43, "b": 8.359, "c": 4.78, "beta": 104.33}, "sites": [["Zn", "4b", 0, 0.1913, 0], ["V", "2a", 0.2612, 0, 0.596], ["P", "2a", 0.7231, 0, 0.4063], ["O", "2a", 0.1135, 0, 0.2444], ["O", "2a", 0.5249, 0, 0.5378], ["O", "2a", 0.9164, 0, 0.6752], ["O", "4b", 0.221, 0.3487, 0.2261], ["O", "4b", 0.2645, 0.1706, 0.7902]], "relaxed_in": "r²SCAN", "starting_structure": "a calculated one from the Open Quantum Materials Database"}, "ground_state": {"method": "r²SCAN", "program": "dft", "energy_above_hull_meV_per_atom": 6, "band_gap_eV": 2.65, "magnetic_order": "none"}, "notes_on_the_results": {"notes": ["Spin–orbit coupling doesn't change the gap in r²SCAN on this structure, and so is taken not to change HSE06's."]}, "run_times": {"this_property": ["HSE06 single point with band energies (11 atoms, 80 k-points, bands at 5 k-points): 29 s on 16 vCPUs (AMD EPYC).", "r²SCAN+SOC single point with band energies (11 atoms, 80 k-points, with a search for the band edges over many further k-points): 21 s on 16 vCPUs (AMD EPYC).", "Together these used 13 vCPU-minutes.", "Of these, the runs added for a study of the band edges with spin–orbit coupling (methods run: r²SCAN+SOC) used 5.6 vCPU-minutes.", "A calculation may also rest on runs that weren't added for it."]}}